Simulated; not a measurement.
{"formula": "Ta5Se2", "space_group": "I4/mmm", "property": "optical response and colour of a metal", "method": {"name": "r²SCAN+rVV10", "program": "dft", "known_error": "In our tests on 21 metals, its reflectance near 633 nm missed the measured one by 4 percentage points in the median, but by 19 to 28 in copper, TiN and AuAl₂, and in an earlier test by 38 in VN."}, "notes": ["The spectrum is that of independent particles, without local fields or spin–orbit coupling. The free electrons' damping isn't calculated, but taken as 0.1 eV. The transitions between bands are smeared by 0.1 eV, and their lifetimes, which would smooth peaks and dips, are left out.", "A reflectance is a flat surface's at normal incidence, and the colour is that of its mirror reflection in daylight. They and ε are means over polarisations. The film is free-standing and has that mean ε, and the sunlight is AM1.5G. The sphere is far smaller than the wavelength, and a value for a range is a mean over photon energy. The dip is the lowest clear local minimum from 390 to 750 nm, and its place is only rough.", "Local fields would change ε most for light polarised perpendicular to its layers.", "The lowest plasmon is taken as the first energy at which ε₁ rises through zero with an ε₂ under 2, or under 5 if that zero is sharp. The strongest peak of energy loss can lie far higher. Over 8 eV ε₁ often grazes zero, so the plasmon can be many eV wide, and another zero could have counted. Its energy hasn't been tested against measurement."], "structure": {"cell": {"a": 3.353, "c": 23.38}, "sites": [["Ta", "2a", 0, 0, 0], ["Ta", "4e", 0, 0, 0.1377], ["Ta", "4e", 0, 0, 0.4317], ["Se", "4e", 0, 0, 0.3098]], "relaxed_in": "r²SCAN+rVV10", "starting_structure": "a calculated one, made by putting other elements into a structure from the Materials Project or the Crystallography Open Database and relaxing it with the learned potential PET-OMat"}, "values": {"unscreened_plasma_energy_of_free_electrons_eV": 3.73, "least_unscreened_plasma_energy_over_polarisations_eV": 2.18, "polarisation_of_plasmon_and_onset": "across c", "lowest_plasmon_eV": 22.26, "interband_onset_eV": null, "reflectance_percent": {"450 nm": 39, "550 nm": 51, "633 nm": 52, "650 nm": 53}, "permittivity_at_633_nm": {"ε1": 1.0, "ε2": 19}, "dip_in_reflectance": {"wavelength_nm": 410, "reflectance_percent": 38}, "interband_ε2": {"0.5 eV": 41, "0.75 eV": 30, "1 eV": 25, "1.25 eV": 22, "1.5 eV": 27, "2 eV": 18, "3 eV": 11, "5 eV": 13}, "colour_CIELAB": {"L*": 76, "a*": -1, "b*": 11, "C*": 11}, "sunlight_absorbed_by_an_opaque_piece_percent": 47, "daylight_through_a_10_nm_film_percent": 27, "width_of_hyperbolic_range_eV": 0.0, "absorption_of_a_small_sphere_in_water_um2_per_um3": {"400 to 700 nm": 15, "700 to 1350 nm": 5.2}, "mean_interband_ε2_from_800_to_2500_nm": 27}, "ground_state": {"method": "r²SCAN+rVV10", "program": "dft", "energy_above_hull_meV_per_atom": 0, "magnetic_order": "none"}, "notes_on_the_results": {"notes": ["The free electrons' plasma energy is 3.73 eV (4.3 across c and 2.2 along c). The plasmon is given for light polarised across c, where the crystal conducts best. That polarisation's ε₁ first rises through zero at 1.13 eV, but with an ε₂ of 21 that is too damped to count as a plasmon. The lowest zero that is sharp, or has little loss, is the plasmon at 22.26 eV.", "Up to 8 eV, the mean ε₂ of the transitions between bands has local peaks of 16 at 3.5 eV and 15 at 5.5 eV. For light polarised across c, the ε₂ of the transitions between bands is already over 1 at 0.3 eV, the lowest energy that is looked at, so no onset is given. A clear window, in which it stays under 1 just above the plasmon, is looked for only where the plasmon lies under 5 eV.", "At 633 nm, by axis, ε is −0.72 + 20i across c and 4.5 + 17i along c. Depending on the polarisation, it reflects 54% across c and 47% along c, a contrast of 7 points.", "Between 0.5 and 5 eV, a small sphere of it in water absorbs with its most prominent peak at 2.56 eV, where its cross-section for each volume is 19 μm² per μm³ and ε is 1.2 + 12i for the polarisation that absorbs most. By 5 eV that cross-section has risen further, to 34. The sphere's plasmon needs ε₁ near −3.5 and a small ε₂.", "From 0.38 eV to 1.12 eV, ε₁ is negative for one polarisation and positive for another, and that is the widest of several such stretches. But to count as hyperbolic it has to be larger in size than ε₂ in both, and no such range is 0.05 eV wide. Within that stretch it comes nearest at 0.86 eV, where ε is −14 + 30i across c and 14 + 30i along c."]}, "run_times": {"this_property": ["r²SCAN+rVV10 single point with independent-particle optics (7 atoms, 484 k-points, 64 empty bands): 9.6 min on 4 vCPUs (AMD EPYC)."]}}